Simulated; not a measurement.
{"film": "Ir", "face": "Ir(111)", "precursor": "Ir(MeCp)(chd)", "co_reactants": ["HI", "H2"], "abbreviations": {"MeCpH": "1-methylcyclopentadiene, C6H8", "MeCp": "methylcyclopentadienyl, C6H7", "chd": "1,3-cyclohexadiene, C6H8", "C6H6": "benzene, C6H6"}, "about": "A calculated cycle of thermal atomic layer deposition (ALD), in growth on one face of the film itself, so it says nothing of nucleation on another material. Its values are calculated, and use a measurement only where they say so. The precursor and the process may never have been tried, and volatility wasn't calculated. * marks an adsorbed species, (g) a gas and (s) a solid. Formulas show which atoms are joined, and no multiple bonds.", "caveat": "In rev-vdW-DF2's tests of this slab with Cl, CO and an adatom, a finer k-mesh than the energies' moved an energy of adsorption by up to 0.02 eV (1.0%), a wider cell (where the site was the same) by 0.05 eV (2.3%), and more held layers by 0.06 eV (2.9%), where the percentages are of those energies' mean size.", "series": ["Thermal ALD on Ir(111) with HI and then H2, in which the metal's precursor changes", "Thermal ALD on Ir(111) from Ir(MeCp)(chd), in which the co-reactant changes", "Thermal ALD from Ir(MeCp)(chd) and HI and then H2, in which the film or its face changes"], "conditions": "Ir(MeCp)(chd) at 10 Pa for 2 s, then HI at 100 Pa for 10 s, then H2 at 100 Pa for 10 s, each followed by 5 s in vacuum.", "method": {"slab": "The slab was cut from the crystal at rev-vdW-DF2's lattice (a = 3.859 Å), and is 11.1 Å thick, with its lowest 67% of atoms held.", "dft": "Plane-wave PAW DFT in our DFT code. Each adsorbed fragment and each step was calculated alone on a slab about 11 to 14 Å wide. Learned potentials proposed poses and paths, and rev-vdW-DF2 gave the structures and the adsorbates' harmonic vibrations. r²SCAN+rVV10, optB88-vdW and RPBE are single points on those. optB88-vdW is close kin to rev-vdW-DF2, so their agreement shows little. RPBE has no dispersion, and can leave a molecule unbound on those structures, which acts as a false barrier to its landing, so its kinetics means little for bulky precursors.", "network": "The steps were listed by rule: the loss of each ligand, the scissions of small fragments, chosen transfers of H and of ligands, and the ways to volatile products. A step outside that list may be faster. A metal complex or silane that any of our cycles doses is taken only in the pose in which it lands, even where a step makes it on the face. Some have a form that is lower by 0.2 to about 2 eV, so such a step can be far too slow. A larger ligand breaks down only by the one or two routes that a rough search with the learned potential PET-MAD found easiest, and takes H in one order. That choice matters: for one Ru precursor, adding other cycles' carbon fragments cut the growth 7 to 600 times, and the precursor's own deposition thousands of times.", "rates": "Harmonic transition-state theory, on the adsorbates' own modes less a saddle's lowest, with those under 50 cm⁻¹ raised to that, and ideal gases with their full entropy. There's no tunnelling, and equivalent paths count once. Diffusion and a molecule's landing in its adsorbed state are assumed to have no barrier. An atom joins or leaves a solid, with no barrier, as a bare adatom. On a flat face a lone one usually lies well above the solid, so the last ligand may leave more easily at a real step or island. A metal atom can also do so with one of the face's O, as at a kink, and in a further run with one halogen. Either can give etching, which may or may not be real. Where DFT's layers of a compound film's own elements, or of Al or Zn, gather into islands, atoms also pass straight between those and the solids, which can speed etching as well as growth, though a step's values are a lone adatom's. Other atoms first have to leave theirs.", "simulation": "Our own mean-field rate equations, with 15 sites a nm² and nothing fitted to measurements, ran from the clean face for up to 100 cycles. Residues can go on building up for thousands, so even a growth that isn't marked as still changing may later fall, or stop. By-products never return, one with a metal, Si or B but no C or H leaves no faster than its vapour pressure in that functional allows (where it isn't also a reactant, and the calculated solids and 100 Pa of O2 can make it up; RPBE's is often many powers of ten above the others', and can give false etching), and the face keeps its structure. In a cycle, residues stay on top and block the face, and a solid that their chemical potentials favour is only noted. The precursor was also run by itself, on the steps that all its cycles on this face share, and once more with its metal's carbides, nitrides, oxides and phosphides free to grow and one atomic layer of the film within reach. Any carbon of its own can also become graphite, with no barrier, in a third such run, and in no other. In those three its own O, and its N except on a nitride, are crowded as its other fragments are. No other solid has a surface of its own, so the model can miss the growth of an oxide that ends a real window. The cycles ended sooner only where they repeated exactly, or were very slow to integrate. Any others are marked as still changing if their deposit varied by over 5% plus 0.005 atoms a nm² in the last 30, unless they swing. A swing's mean can depend on the time steps. Bare foreign adatoms that are under 1e-20 a site name no solid, unless the face also holds islands of them, or bare carbon chains.", "crowding": "A fragment's binding weakens as in DFT's layers of it, or of one with the same two or more atoms other than H, and steeply beyond the densest, which a small cell can make too sharp for a large ligand. Any other, and NH3, is raised by the layer's spreading pressure times its van der Waals footprint, and if it's volatile by at most its binding. Any attraction in DFT's layers is left out, unless single atoms gather into islands. A gas with a calculated vapour pressure counts as volatile above 1e-4 Pa, a sharp switch that can itself start or stop the growth. Only this cycle's own layers lend their curves, so another cycle on this face may crowd the same fragment differently. A molecule that may lie on top of the layer takes almost no room, so one that evaporates slowly can pile up past a layer. A metal complex's saddle is raised as its reactants are, and any other by the mean of its two sides. There are no hydrogen bonds between unlike species, so NH3 and H2O are hindered too much. In 5678 of our rev-vdW-DF2 calculations of a fragment or a saddle in a layer of another, made after this rule was chosen, the mean rise was 0.52 eV, and 0.80 eV by this rule, whose mean error was 0.50 eV (77% of the rises' mean size). 40% of those layers were of O, CO, Cl or F, and 75% on pure metals. A full layer can jam, since a step's products need their whole size in it, which can give a false lack of growth. Growth can be very sensitive to those sizes: making one residue 7% smaller cut one cycle's a hundredfold, and giving fragments that differ only in H their own sizes, in place of one, moved some onsets by over 200 K, in several functionals alike. The model also assumes that H crowds only H, that bare metal atoms crowd only each other, that a co-reactant's own O, N, halogen, Si, B, Al or Zn species crowd only each other (but for O beside a halide or oxide precursor), and that all the rest crowd each other. In DFT's layers those groups do crowd each other. The assumption stands in for a real layer's defects and for reactions on top of it, so the groups' amounts can add up to more than a real face holds. One further run has a single group. Where a layer was calculated in two cells, and its lone fragment binds more strongly in the wider one than in the narrower, that gain counts as part of the crowding here, also for the fragments that take its curve, and so isn't in the printed steps."}, "checks_against_measurements": ["This model missed our pass mark against published processes (70% of each outcome right, and temperatures within 50 K, better than guessing their median and 75% in order). So did an earlier version, whose cases guided its changes. It ran at its own doses, on flat faces, and is fitted to no case, but wasn't built blind to any. Growth counted, self-limited or not, at any temperature that the paper tried, unless one foreign solid stayed favoured. The figures are rev-vdW-DF2's. Its new cases are too few for a pass. Of 6 processes that grew the metal, it grew it in 3, but all of those are just old cases with one more dose. In 6 that grew an oxide or a nitride, it grew no metal, but nothing else either. For 7 precursors, its temperatures of decomposition were a mean 219 K from the published ones (42% of the absolute temperature; +162 K with its sign), or 120 K (23%; +40 K) if their carbon can become graphite, against 85 K for guessing their median. Many of the published ones are only upper bounds, and one is disputed. On the old cases, which are no test of the changes, it grew the metal in 19 of the 24 that did (RPBE in 4, and rev-vdW-DF2 in 2 if every adsorbate crowds every other), and wrongly in 3 of the 11 that didn't. It was off by 78 K (16%; +58 K) in 18 lowest reported temperatures of growth, against 47 K for guessing, and by 267 K (50%; +255 K) in 8 of decomposition, or 126 K (24%; +37 K) with graphite, against 86 K. Temperatures outside 50 to 650 °C count as those ends, and without graphite 9 of the 15 precursors didn't decompose below 650 °C. Most of the processes that grew the metal burn the ligands of Ru, Rh or Ir, and none confirms the model's growth from a chloride, or of a silicide or an aluminide.", "Against the tabulated enthalpies of 26 whole reactions of 12 precursors (halides, carbonyls and RuO₄), for each molecule of precursor, the mean absolute error was 1.57 eV (47% of the mean size) in rev-vdW-DF2, 1.59 (47%) in r²SCAN+rVV10, 1.94 (57%) in optB88-vdW and 1.76 (52%) in RPBE. Every one was too far uphill in every method, so the methods' spread doesn't show this error. VASP repeated three of them in all but RPBE, and was a further 0.05 to 0.36 eV uphill (2% to 13% of the error). In rev-vdW-DF2, 93 differences between them of over 0.3 eV (5.1 on average) were 15% off, and 95% had the right sign. So rev-vdW-DF2 missed our pass mark (0.5 eV and 15%). For 3 that burn two precursors' ligands, the mean absolute error was 5.53 eV (8.9% of the mean size) in rev-vdW-DF2, 4.46 (7.1%) in r²SCAN+rVV10, 5.67 (9.1%) in optB88-vdW and 4.88 (7.8%) in RPBE. So rev-vdW-DF2 missed our pass mark (the same).", "Against 15 barriers of small molecules on Ru, Rh, Ir and NiAl, derived from measurements (three are those of functionals that match molecular beams, one of them RPBE), the mean absolute error was 0.41 eV (46% of the mean size) in rev-vdW-DF2, 0.50 (55%) in r²SCAN+rVV10, 0.35 (39%) in optB88-vdW and 0.16 (18%) in RPBE. On average rev-vdW-DF2 put the 7 from the gas 0.56 eV (77%) too low, the 5 splittings on the surface 0.29 eV (31%) too low and the 3 recombinations 0.28 eV (22%) too high. In rev-vdW-DF2, 29 differences between them of over 0.2 eV (0.87 on average) were 58% off, and 86% had the right sign. So rev-vdW-DF2 missed our pass mark (0.2 eV and 25%, with differences under 50% off and 85% right in sign). RPBE met it. Trends between faces are barely tested. No measured case had a halogen, a precursor or a large ligand, or was on Mo or a silicide.", "Against 9 binding energies of H, O and small molecules on Ru, Rh and Ir, derived from measurements, the mean absolute error was 0.33 eV (29% of the mean size) in rev-vdW-DF2, 0.49 (43%) in r²SCAN+rVV10, 0.33 (29%) in optB88-vdW and 0.29 (25%) in RPBE. In rev-vdW-DF2, all of them were too strong. RPBE's error is mostly that of NH₃ and two alkanes, which it binds too weakly or not at all. In rev-vdW-DF2, 7 differences between them of over 0.2 eV (0.61 on average) were 25% off, and 100% had the right sign. So rev-vdW-DF2 missed our pass mark (0.2 eV and 25%, with differences under 50% off and 85% right in sign). Trends between faces are barely tested. No measured case had a halogen, a precursor or a large ligand, or was on Mo or a compound."], "this_network": {"fragments": 70, "steps": {"with a saddle": 80, "with an estimated top": 4, "dropped, since a fragment of theirs falls apart by itself": 2}, "layers": 9}, "how_steps_are_given": "Each functional's list is the reaction energy and the barrier (electronic, in eV), and log10 of the rate constant per second at 200, 300 and 400 °C. All are for the bare face, and count from reactants that lie apart, so crowding changes them. A rate is the constant times each reactant's coverage, and a landing's is for one site at its dose's pressure. The bonds and the prefactor are rev-vdW-DF2's, and the prefactor goes with the electronic barrier at 300 °C. The lists of fastest steps rank only scissions, chosen transfers and desorption, and not additions or most other reverse steps, which may be faster.", "cycle": {"simulation": "rev-vdW-DF2's at 375 °C", "outcome": "self-limited growth, with solid C favoured", "its last cycle's balance for each Ir atom, to two figures, without traces but with side reactions, which an endless supply of gas can make huge": "Ir(MeCp)(chd)(g) + 530000 HI(g) → Ir(s) + 0.82 C6H6(g) + 0.16 C2H4(g) + 260000 H2(g) + 260000 I2(g) + 6.7 CH4(g) + 33 I(g)", "doubt": "For its gases to leave at 375 °C, the model's crowding has to weaken their binding: I2's by at least 1.8 eV and I's by at least 1.1 eV. On a real face they may stay, or react in another way.", "route": "One closed route along that cycle's net flows, for one unit of Ir. Others run beside it, so its net reaction needn't be the balance. On balance this route takes up no HI.", "net": {"reaction": "Ir(MeCp)(chd)(g) + 15/2 H2(g) → Ir(s) + C6H6(g) + 6 CH4(g)", "electronic energy, and free energy at 200, 300 and 400 °C with each gas at 1 bar, in eV": {"rev-vdW-DF2": [-7.21, -5.76, -5.68, -5.56], "r²SCAN+rVV10": [-7.93, -6.48, -6.39, -6.28], "optB88-vdW": [-7.31, -5.86, -5.77, -5.66], "RPBE": [-8.02, -6.57, -6.49, -6.38]}, "agreement": "The functionals agree on the sign at 300 °C, where they differ by up to 0.81 eV, or 13% of its mean size.", "by_other_methods": {"about": "Enthalpy at 298 K, partly from measurement. The gases and the solid's free atoms are in each method, in Gaussians, with rev-vdW-DF2's vibrations. The atoms condense by their elements' measured enthalpies of sublimation (CRC Handbook, 2000), and a compound forms from its elements in rev-vdW-DF2. It has no spin–orbit coupling, whose lowering of a heavy atom would put deposition further downhill. No rate or simulation uses it. Against the tabulated enthalpies of 12 reductions of gaseous halides and oxides by H₂, the mean absolute error was 0.46 eV (20% of the mean size) in ωB97M-V, 0.55 (23%) in ωB97M(2) and 0.35 (15%) in CCSD(T). So ωB97M-V missed our pass mark (0.5 eV and 15%). On the 26 reactions by which the slabs' methods were checked, the mean absolute error was 0.72 eV (21% of the mean size) in ωB97M-V, 0.85 (25%) in ωB97M(2) and 0.32 (9.4%) in CCSD(T). On the 3 that burn ligands, the mean absolute error was 1.68 eV (2.7% of the mean size) in ωB97M-V, 1.68 (2.7%) in ωB97M(2) and 0.32 (2.1%) in CCSD(T) (on the 1 that gave a value). No scored case had Rh or Ir.", "enthalpy_at_25_°C_eV": {"CCSD(T)": -5.91, "ωB97M-V": -6.37, "ωB97M(2)": -5.52}}}, "doses": [{"dose": "Ir(MeCp)(chd)", "sum": "Ir(MeCp)(chd)(g) + C* → Ir(s) + C6H6(g) + CCHCHCHC* + 1/2 CCHCHC* + 5/2 H2(g)", "steps": [{"step": "Ir(MeCp)(chd)(g) → Ir(MeCp)(chd)*", "rev-vdW-DF2": [-1.18, 0.0, 3.6, 3.6, 3.6], "r²SCAN+rVV10": [-1.57, 0.0, 3.6, 3.6, 3.6], "optB88-vdW": [-1.26, 0.0, 3.6, 3.6, 3.6], "RPBE": [0.53, 0.53, -7.6, -6.5, -5.7]}, {"step": "Ir(MeCp)(chd)* → Ir(chd)* + (MeCp)*", "note": "Its top isn't a converged saddle, but is held where a learned potential's was.", "rev-vdW-DF2": [-2.94, 0.32, 9.7, 10.1, 10.4], "r²SCAN+rVV10": [-3.18, 0.25, 10.5, 10.8, 11.0], "optB88-vdW": [-2.81, 0.43, 8.5, 9.1, 9.6], "RPBE": [-2.25, 1.01, 2.3, 4.0, 5.2], "log10_prefactor": 12.9}, {"step": "Ir(chd)* → Ir(cyclo[CH2CHCHCHCHCH])* + H*", "rev-vdW-DF2": [-0.08, 0.57, 8.1, 8.8, 9.4], "r²SCAN+rVV10": [-0.14, 0.59, 7.8, 8.7, 9.2], "optB88-vdW": [-0.04, 0.58, 8.0, 8.8, 9.3], "RPBE": [0.04, 0.87, 4.9, 6.2, 7.2], "bonds_at_the_saddle": "C–H 1.53 Å", "log10_prefactor": 13.9}, {"step": "Ir(cyclo[CH2CHCHCHCHCH])* → Ir* + cyclo[CH2CHCHCHCHCH]*", "rev-vdW-DF2": [0.1, 0.68, 4.5, 5.6, 6.4], "r²SCAN+rVV10": [0.0, 0.62, 5.2, 6.2, 6.9], "optB88-vdW": [0.19, 0.78, 3.5, 4.8, 5.7], "RPBE": [0.91, 1.55, -4.7, -2.0, -0.1], "bonds_at_the_saddle": "Ir–C 2.31 Å", "log10_prefactor": 11.6}, {"step": "cyclo[CH2CHCHCHCHCH]* → C6H6* + H*", "rev-vdW-DF2": [-0.47, 0.44, 9.3, 9.9, 10.4], "r²SCAN+rVV10": [-0.54, 0.41, 9.6, 10.2, 10.6], "optB88-vdW": [-0.41, 0.54, 8.2, 9.0, 9.6], "RPBE": [-0.35, 0.55, 8.1, 9.0, 9.6], "bonds_at_the_saddle": "C–H 1.50 Å", "log10_prefactor": 13.8}, {"step": "(MeCp)* → cyclo[C(CH2)CHCHCHCH]* + H*", "rev-vdW-DF2": [-0.49, 0.51, 9.1, 9.9, 10.4], "r²SCAN+rVV10": [-0.62, 0.43, 9.9, 10.5, 11.0], "optB88-vdW": [-0.43, 0.61, 8.0, 9.0, 9.6], "RPBE": [-0.32, 0.66, 7.5, 8.5, 9.3], "bonds_at_the_saddle": "C–H 1.38 Å", "log10_prefactor": 14.3}, {"step": "cyclo[C(CH2)CHCHCHCH]* → cyclo[C(CH)CHCHCHCH]* + H*", "rev-vdW-DF2": [0.59, 1.1, 2.6, 4.4, 5.7], "r²SCAN+rVV10": [0.54, 1.11, 2.6, 4.4, 5.7], "optB88-vdW": [0.68, 1.21, 1.4, 3.4, 4.9], "RPBE": [0.67, 1.19, 1.7, 3.7, 5.1], "bonds_at_the_saddle": "C–H 1.51 Å", "log10_prefactor": 14.1}, {"step": "C6H6* → C6H6(g)", "rev-vdW-DF2": [2.29, 2.29, -6.0, -1.8, 1.1], "r²SCAN+rVV10": [2.73, 2.73, -10.8, -5.8, -2.3], "optB88-vdW": [2.04, 2.04, -3.4, 0.3, 2.9], "RPBE": [0.5, 0.5, 13.0, 13.1, 13.1], "log10_prefactor": 18.3}, {"step": "cyclo[C(CH)CHCHCHCH]* → cyclo[C(C)CHCHCHCH]* + H*", "rev-vdW-DF2": [0.02, 0.63, 7.7, 8.7, 9.4], "r²SCAN+rVV10": [-0.04, 0.61, 8.0, 8.9, 9.6], "optB88-vdW": [0.08, 0.71, 6.9, 8.0, 8.8], "RPBE": [0.07, 0.69, 7.1, 8.2, 9.0], "bonds_at_the_saddle": "C–H 1.49 Å", "log10_prefactor": 14.3}, {"step": "cyclo[C(C)CHCHCHCH]* → cyclo[C(C)CCHCHCH]* + H*", "rev-vdW-DF2": [0.34, 0.98, 4.6, 6.3, 7.4], "r²SCAN+rVV10": [0.34, 1.02, 4.2, 5.9, 7.1], "optB88-vdW": [0.28, 0.96, 4.9, 6.5, 7.6], "RPBE": [0.17, 0.84, 6.1, 7.5, 8.5], "bonds_at_the_saddle": "C–H 1.47 Å", "log10_prefactor": 14.9}, {"step": "cyclo[C(C)CCHCHCH]* → CCHCHCHCC*", "rev-vdW-DF2": [-0.29, 0.95, 4.1, 5.8, 7.0], "r²SCAN+rVV10": [-0.3, 1.03, 3.2, 5.1, 6.4], "optB88-vdW": [-0.37, 0.93, 4.3, 6.0, 7.2], "RPBE": [-0.51, 0.8, 5.7, 7.1, 8.2], "bonds_at_the_saddle": "C–C 1.96 Å", "log10_prefactor": 14.2}, {"step": "CCHCHCHCC* → CCHCHCHC* + C*", "rev-vdW-DF2": [-0.56, 0.9, 4.0, 5.6, 6.7], "r²SCAN+rVV10": [-0.75, 0.92, 3.8, 5.4, 6.6], "optB88-vdW": [-0.4, 1.0, 3.0, 4.8, 6.0], "RPBE": [-0.23, 1.04, 2.5, 4.4, 5.7], "bonds_at_the_saddle": "C–C 1.92 Å", "log10_prefactor": 13.5}, {"step": "C* + H* → CH*", "rev-vdW-DF2": [-0.47, 0.63, 6.5, 7.6, 8.4], "r²SCAN+rVV10": [-0.37, 0.68, 6.0, 7.2, 8.1], "optB88-vdW": [-0.5, 0.66, 6.2, 7.3, 8.2], "RPBE": [-0.54, 0.62, 6.6, 7.7, 8.5], "bonds_at_the_saddle": "C–H 1.53 Å", "log10_prefactor": 13.2}, {"step": "CH* + C* → CHC*", "times": "1/2", "rev-vdW-DF2": [0.72, 1.44, -2.3, 0.4, 2.3], "r²SCAN+rVV10": [0.79, 1.53, -3.2, -0.4, 1.6], "optB88-vdW": [0.68, 1.41, -2.0, 0.6, 2.5], "RPBE": [0.65, 1.41, -2.0, 0.7, 2.5], "bonds_at_the_saddle": "C–C 2.29 Å", "log10_prefactor": 13.0}, {"step": "CHC* + CH* → CHCHC*", "times": "1/2", "rev-vdW-DF2": [0.0, 1.27, -0.5, 1.8, 3.4], "r²SCAN+rVV10": [0.08, 1.4, -1.9, 0.7, 2.5], "optB88-vdW": [-0.05, 1.25, -0.3, 2.0, 3.6], "RPBE": [-0.01, 1.27, -0.6, 1.8, 3.4], "bonds_at_the_saddle": "C–C 2.00 Å", "log10_prefactor": 13.0}, {"step": "CHCHC* + C* → CCHCHC*", "times": "1/2", "rev-vdW-DF2": [-0.53, 1.12, 1.2, 3.2, 4.7], "r²SCAN+rVV10": [-0.42, 1.27, -0.4, 1.9, 3.6], "optB88-vdW": [-0.54, 1.12, 1.2, 3.3, 4.7], "RPBE": [-0.57, 1.12, 1.2, 3.3, 4.7], "bonds_at_the_saddle": "C–C 2.13 Å", "log10_prefactor": 13.1}, {"step": "2 H* → H2*", "times": "5/2", "rev-vdW-DF2": [0.96, 1.01, 4.0, 6.0, 7.3], "r²SCAN+rVV10": [1.18, 1.19, 2.2, 4.4, 6.0], "optB88-vdW": [0.88, 0.95, 4.7, 6.5, 7.8], "RPBE": [0.77, 0.93, 4.9, 6.7, 7.9], "bonds_at_the_saddle": "H–H 0.76 Å", "log10_prefactor": 14.9}, {"step": "H2* → H2(g)", "times": "5/2", "rev-vdW-DF2": [0.05, 0.05, 11.1, 11.0, 11.0], "r²SCAN+rVV10": [0.06, 0.06, 11.0, 10.9, 10.9], "optB88-vdW": [0.06, 0.06, 11.0, 10.9, 10.9], "RPBE": [-0.02, 0.0, 11.8, 11.6, 11.5], "log10_prefactor": 11.4}, {"step": "Ir* → Ir(s)", "reaction_energy_eV": {"rev-vdW-DF2": -1.83, "r²SCAN+rVV10": -1.93, "optB88-vdW": -1.73, "RPBE": -1.72}}]}, {"dose": "H2", "sum": "CCHCHCHC* + 1/2 CCHCHC* + 10 H2(g) → 6 CH4(g) + C*", "steps": [{"step": "CCHCHCHC* → CHCHCHC* + C*", "rev-vdW-DF2": [0.59, 1.66, -4.9, -1.9, 0.2], "r²SCAN+rVV10": [0.45, 1.64, -4.8, -1.8, 0.3], "optB88-vdW": [0.71, 1.67, -5.1, -2.1, 0.1], "RPBE": [0.73, 1.72, -5.6, -2.5, -0.3], "bonds_at_the_saddle": "C–C 2.58 Å", "log10_prefactor": 12.6}, {"step": "H2(g) → H2*", "times": "10", "rev-vdW-DF2": [-0.05, 0.0, 5.8, 5.7, 5.7], "r²SCAN+rVV10": [-0.06, 0.0, 5.8, 5.7, 5.7], "optB88-vdW": [-0.06, 0.0, 5.8, 5.7, 5.7], "RPBE": [0.02, 0.02, 5.8, 5.7, 5.7]}, {"step": "H2* → 2 H*", "times": "10", "rev-vdW-DF2": [-0.96, 0.06, 10.7, 10.8, 10.9], "r²SCAN+rVV10": [-1.18, 0.0, 11.3, 11.3, 11.3], "optB88-vdW": [-0.88, 0.07, 10.6, 10.7, 10.8], "RPBE": [-0.77, 0.16, 9.6, 9.9, 10.1], "bonds_at_the_saddle": "H–H 0.76 Å", "log10_prefactor": 11.3}, {"step": "CCHCHC* + H* → CHCHCHC*", "times": "1/2", "rev-vdW-DF2": [0.28, 0.6, 6.7, 7.8, 8.5], "r²SCAN+rVV10": [0.36, 0.63, 6.4, 7.5, 8.3], "optB88-vdW": [0.21, 0.64, 6.3, 7.4, 8.2], "RPBE": [0.22, 0.61, 6.5, 7.7, 8.4], "bonds_at_the_saddle": "C–H 1.46 Å", "log10_prefactor": 13.0}, {"step": "CHCHCHC* → CHCHC* + CH*", "times": "3/2", "rev-vdW-DF2": [-0.22, 0.89, 4.4, 6.0, 7.1], "r²SCAN+rVV10": [-0.3, 0.92, 4.0, 5.7, 6.8], "optB88-vdW": [-0.18, 0.94, 3.8, 5.5, 6.7], "RPBE": [-0.19, 0.93, 3.9, 5.6, 6.7], "bonds_at_the_saddle": "C–C 1.95 Å", "log10_prefactor": 13.7}, {"step": "CHCHC* → CHC* + CH*", "times": "3/2", "rev-vdW-DF2": [0.0, 1.27, 0.6, 2.9, 4.5], "r²SCAN+rVV10": [-0.08, 1.32, 0.2, 2.5, 4.1], "optB88-vdW": [0.05, 1.3, 0.4, 2.7, 4.3], "RPBE": [0.01, 1.29, 0.5, 2.8, 4.4], "bonds_at_the_saddle": "C–C 2.00 Å", "log10_prefactor": 14.1}, {"step": "CHC* + H* → C2H2*", "times": "3/2", "rev-vdW-DF2": [-0.56, 0.78, 5.0, 6.4, 7.4], "r²SCAN+rVV10": [-0.46, 0.82, 4.5, 6.0, 7.1], "optB88-vdW": [-0.61, 0.83, 4.4, 5.9, 7.0], "RPBE": [-0.61, 0.81, 4.7, 6.1, 7.1], "bonds_at_the_saddle": "C–H 1.48 Å", "log10_prefactor": 13.2}, {"step": "C2H2* → 2 CH*", "times": "3/2", "rev-vdW-DF2": [-0.63, 0.63, 6.7, 7.7, 8.5], "r²SCAN+rVV10": [-0.71, 0.61, 6.9, 7.9, 8.7], "optB88-vdW": [-0.56, 0.67, 6.2, 7.4, 8.2], "RPBE": [-0.58, 0.66, 6.4, 7.5, 8.3], "bonds_at_the_saddle": "C–C 2.33 Å", "log10_prefactor": 13.3}, {"step": "CH* + H* → CH2*", "times": "6", "rev-vdW-DF2": [0.74, 0.82, 3.5, 5.1, 6.3], "r²SCAN+rVV10": [0.85, 0.91, 2.5, 4.3, 5.6], "optB88-vdW": [0.67, 0.78, 3.9, 5.5, 6.5], "RPBE": [0.67, 0.77, 4.0, 5.5, 6.6], "bonds_at_the_saddle": "C–H 1.13 Å", "log10_prefactor": 12.3}, {"step": "CH2* + H* → CH3*", "times": "6", "rev-vdW-DF2": [0.09, 0.4, 8.4, 9.2, 9.7], "r²SCAN+rVV10": [0.17, 0.41, 8.4, 9.1, 9.7], "optB88-vdW": [0.0, 0.43, 8.1, 8.9, 9.5], "RPBE": [-0.06, 0.39, 8.6, 9.3, 9.8], "bonds_at_the_saddle": "C–H 1.51 Å", "log10_prefactor": 12.7}, {"step": "CH3* + H* → CH4*", "times": "6", "rev-vdW-DF2": [0.13, 0.71, 5.5, 6.8, 7.7], "r²SCAN+rVV10": [0.25, 0.75, 5.1, 6.5, 7.4], "optB88-vdW": [0.08, 0.77, 4.9, 6.3, 7.3], "RPBE": [-0.22, 0.69, 5.7, 7.0, 7.9], "bonds_at_the_saddle": "C–H 1.51 Å", "log10_prefactor": 13.0}, {"step": "CH4* → CH4(g)", "times": "6", "rev-vdW-DF2": [0.14, 0.14, 11.4, 11.5, 11.5], "r²SCAN+rVV10": [0.19, 0.19, 10.9, 11.0, 11.1], "optB88-vdW": [0.18, 0.18, 11.0, 11.1, 11.2], "RPBE": [-0.09, 0.0, 13.0, 13.1, 13.1], "log10_prefactor": 12.7}]}]}, "competing_reactions": {"fastest_steps_of_each_reactant_and_ligand": {"Ir(MeCp)(chd)*": [{"step": "Ir(MeCp)(chd)* → Ir(chd)* + (MeCp)*", "values": "as above"}, {"step": "Ir(MeCp)(chd)* → Ir(cyclo[CH2CHCHCHCHCH])(MeCp)* + H*", "rev-vdW-DF2": [-2.83, 0.49, 8.9, 9.8, 10.4], "r²SCAN+rVV10": [-3.16, 0.63, 7.4, 8.5, 9.3], "optB88-vdW": [-2.6, 0.49, 9.0, 9.8, 10.4], "RPBE": [-1.2, 0.03, 13.0, 13.1, 13.1], "bonds_at_the_saddle": "C–H 1.60 Å", "log10_prefactor": 14.1}, {"step": "Ir(MeCp)(chd)* → Ir(cyclo[C(CH2)CHCHCHCH])(chd)* + H*", "rev-vdW-DF2": [-2.82, 0.6, 7.7, 8.8, 9.5], "r²SCAN+rVV10": [-3.1, 0.62, 7.5, 8.6, 9.3], "optB88-vdW": [-2.63, 0.71, 6.6, 7.8, 8.7], "RPBE": [-1.71, 0.58, 8.0, 9.0, 9.7], "bonds_at_the_saddle": "C–H 1.44 Å", "log10_prefactor": 14.1}, {"step": "Ir(MeCp)(chd)* → Ir(MeCp)(chd)(g)", "rev-vdW-DF2": [1.18, 1.18, 5.9, 8.1, 9.6], "r²SCAN+rVV10": [1.57, 1.57, 1.8, 4.6, 6.6], "optB88-vdW": [1.26, 1.26, 5.0, 7.3, 8.9], "RPBE": [-0.53, 0.0, 13.0, 13.1, 13.1], "log10_prefactor": 18.5}], "HI*": [{"step": "HI* → H* + I*, with no saddle by assumption", "note": "Many starts of HI* fell apart as they relaxed on the learned potential PET-MAD, so the simulation lets it split and rejoin with no saddle, beside any path that has one. DFT didn't test that.", "reaction_energy_eV": {"rev-vdW-DF2": -1.79, "r²SCAN+rVV10": -2.01, "optB88-vdW": -1.71, "RPBE": -1.63}}, {"step": "HI* → HI(g)", "rev-vdW-DF2": [0.71, 0.71, 7.5, 8.7, 9.5], "r²SCAN+rVV10": [0.86, 0.86, 5.9, 7.3, 8.3], "optB88-vdW": [0.7, 0.7, 7.6, 8.8, 9.5], "RPBE": [0.08, 0.08, 13.0, 13.1, 13.1], "log10_prefactor": 14.9}], "H2*": [{"step": "H2* → H2(g)", "values": "as above"}, {"step": "H2* → 2 H*", "values": "as above"}], "(MeCp)*": [{"step": "(MeCp)* → cyclo[C(CH2)CHCHCHCH]* + H*", "values": "as above"}], "chd*": [{"step": "chd* → cyclo[CH2CHCHCHCHCH]* + H*", "rev-vdW-DF2": [-0.48, 0.44, 9.2, 9.8, 10.3], "r²SCAN+rVV10": [-0.6, 0.4, 9.6, 10.2, 10.6], "optB88-vdW": [-0.42, 0.53, 8.2, 9.0, 9.6], "RPBE": [-0.35, 0.56, 7.9, 8.8, 9.4], "bonds_at_the_saddle": "C–H 1.48 Å", "log10_prefactor": 13.7}, {"step": "chd* → chd(g)", "rev-vdW-DF2": [2.53, 2.53, -7.9, -3.2, 0.0], "r²SCAN+rVV10": [2.96, 2.96, -12.5, -7.0, -3.3], "optB88-vdW": [2.38, 2.38, -6.3, -1.9, 1.1], "RPBE": [0.81, 0.81, 10.5, 11.9, 12.9], "log10_prefactor": 19.0}]}, "the_precursor_alone": {"about": "One dose and purge of the precursor on the clean face at 400 °C, in rev-vdW-DF2's simulation.", "gases_given_off_less_taken_up_per_nm2": {"H2(g)": 6.2, "Ir(MeCp)(chd)(g)": -1.7, "C6H6(g)": 0.55}, "left_on_each_nm2": {"CCHCHCHC*": 2.6, "CCHCHC*": 0.82, "C*": 0.56}, "one_of_its_routes": "Ir(MeCp)(chd)(g) → Ir(s) + C6H6(g) + CCHCHCHC* + 3 H2(g) + C*", "steps": [{"step": "Ir(MeCp)(chd)(g) → Ir(MeCp)(chd)*", "values": "as above"}, {"step": "Ir(MeCp)(chd)* → Ir(chd)* + (MeCp)*", "values": "as above"}, {"step": "Ir(chd)* → Ir(cyclo[CH2CHCHCHCHCH])* + H*", "values": "as above"}, {"step": "Ir(cyclo[CH2CHCHCHCHCH])* → Ir* + cyclo[CH2CHCHCHCHCH]*", "values": "as above"}, {"step": "cyclo[CH2CHCHCHCHCH]* → C6H6* + H*", "values": "as above"}, {"step": "(MeCp)* → cyclo[C(CH2)CHCHCHCH]* + H*", "values": "as above"}, {"step": "cyclo[C(CH2)CHCHCHCH]* → cyclo[C(CH)CHCHCHCH]* + H*", "values": "as above"}, {"step": "C6H6* → C6H6(g)", "values": "as above"}, {"step": "cyclo[C(CH)CHCHCHCH]* → cyclo[C(C)CHCHCHCH]* + H*", "values": "as above"}, {"step": "cyclo[C(C)CHCHCHCH]* → cyclo[C(C)CCHCHCH]* + H*", "values": "as above"}, {"step": "cyclo[C(C)CCHCHCH]* → CCHCHCHCC*", "values": "as above"}, {"step": "CCHCHCHCC* → CCHCHCHC* + C*", "values": "as above"}, {"step": "2 H* → H2*", "times": "3", "values": "as above"}, {"step": "H2* → H2(g)", "times": "3", "values": "as above"}, {"step": "Ir* → Ir(s)", "values": "as above"}]}, "by_thermodynamics": {"about": "Each reactant's most favourable overall reaction by itself or with the film, whatever its rate, among the calculated solids and this network's gases, by rev-vdW-DF2's free energy at 300 °C.", "Ir(MeCp)(chd)": {"reaction": "Ir(MeCp)(chd)(g) → Ir(s) + 33/4 C(s) + 15/4 CH4(g)", "electronic energy, and free energy at 200, 300 and 400 °C with each gas at 1 bar, in eV": {"rev-vdW-DF2": [-5.45, -7.22, -7.55, -7.87], "r²SCAN+rVV10": [-5.63, -7.41, -7.73, -8.05], "optB88-vdW": [-5.64, -7.41, -7.74, -8.06], "RPBE": [-4.45, -6.23, -6.56, -6.87]}, "agreement": "The functionals agree on the sign at 300 °C, where they differ by up to 1.18 eV, or 16% of its mean size."}, "HI": "none", "H2": "none"}, "decomposition_in_the_gas": {"method": "Single points in Gaussian bases in our DFT code, on PBE0-D3(BJ) structures, for the single steps that a search with the learned potential OrbMol-v2 found likeliest. Saddles have transition-state theory's rates, and bonds that break without one a ceiling, from rejoining at every collision. The rates are for 10 Pa of the vapour in 100 Pa of N2, and are forward ones alone, so less is lost where the products rejoin. Surfaces, chains and routes of several steps aren't counted, and can be far faster. Against 5 measured rates of silanes' and aluminium alkyls' eliminations at high pressure, the rates were off by a mean factor of 18.1 in ωB97M-V, 19.8 in PBE0-D3(BJ) and 86.0 in r²SCAN-D4. As free-energy barriers, in ωB97M-V, 8 differences between them of over 0.2 eV (0.68 on average) were 29% off, and 100% had the right sign. So ωB97M-V missed our pass mark (tenfold, with differences under 50% off and 85% right in sign). No transition metal's rate was checked, nor the slowing at low pressure. These rates aren't in the simulation.", "Ir(MeCp)(chd)": {"fastest_at_400_°C": "Ir(MeCp)(chd) → IrH(chd) + cyclo[C(CH2)CHCHCHCH]", "doubts": ["A cyclic diene can pass its hydrogens to the metal and on to another ligand, or lose them as H2, in several steps, which the total lacks."], "log10 of a ceiling on the calculated channels' forward rate per second at 200, 300 and 400 °C": {"ωB97M-V": [-22.2, -14.9, -9.7], "PBE0-D3(BJ)": [-22.1, -14.8, -9.7], "r²SCAN-D4": [-19.7, -12.8, -7.9], "ωB97M(2)": [-24.3, -16.7, -11.3], "CCSD(T)": [-21.0, -13.8, -8.8]}}, "HI": {"fastest_at_400_°C": "HI → H + I", "log10 of a ceiling on the calculated channels' forward rate per second at 200, 300 and 400 °C": {"ωB97M-V": [-24.1, -18.8, -15.0], "PBE0-D3(BJ)": [-24.3, -18.9, -15.1], "r²SCAN-D4": [-24.6, -19.2, -15.3], "ωB97M(2)": [-24.9, -19.4, -15.6], "CCSD(T)": [-25.1, -19.6, -15.7]}}, "H2": {"fastest_at_400_°C": "H2 → 2 H", "log10 of a ceiling on the calculated channels' forward rate per second at 200, 300 and 400 °C": {"ωB97M-V": [-39.8, -31.6, -25.8], "PBE0-D3(BJ)": [-38.0, -30.1, -24.5], "r²SCAN-D4": [-39.4, -31.3, -25.6], "ωB97M(2)": [-39.8, -31.6, -25.8], "CCSD(T)": [-40.2, -31.9, -26.1]}}}}, "simulated_growth": {"about": "Simulated every 25 °C. Growth is the metal's atoms a nm² in the last cycle, and counts from 0.15. It's unlimited, as in chemical vapour deposition, if it's over 30 or if a dose of the precursor by itself still deposits over a quarter as much after 200 to 1,900 s of it, on the shared steps, which lack any traps or routes that this cycle's add. That deposit may then still be changing, by tenfold or more. What one reactant deposits otherwise is named at about that share, and etching is a net loss of the metal. Such rates assume an endless supply of gas. Self-limited growth needn't be saturated, since the cycle may clear the residues that stop a reactant by itself. A window is where growth is self-limited, the metal's share of the deposit is within 9 at.% of the film's, the precursor doesn't go on depositing with its residues, and no foreign solid is named. One is named only if it's favoured at the end of every dose (in unlimited growth, of the precursor's), among the elements and the incomplete set of compounds, nearly all binary, that were calculated. The face also has to hold over one atom a nm² of each of its foreign elements, even if only in whole ligands, so a solid may be favoured within a window too. Of several, the one that gains most for each of its atoms is named, though another may be more stable. Wherever growth passed those tests as self-limited, up to five cycles were also run with the precursor's dose 100 times as long, and likewise with that of any co-reactant with Al or Zn. The precursor's part of a deposit is its metal, and that co-reactant's is all the rest. Unless that part was then under 4.5 atoms a nm², or under 7.5 times the usual growth, whole runs followed with the dose 10 and 100 times as long, and one that swings gives its mean. A rise from one length to the next is steep if each usual dose's length adds over 0.15 atoms a nm², and over a quarter of the usual growth. Growth doesn't count as self-limited where that part passes 45 atoms a nm² (80 for the precursor on a metal, with a co-reactant of Si or B, or with one of Al or Zn where the precursor alone deposits under 0.15) with or after a steep rise, even if it then levels off. Where the hundredfold dose gave under 45, but over 13.5 and over 22.5 times the usual growth, a dose 1,000 times as long was run too, which counts only if its own rise is steep. All those runs start from the clean face, which a longer dose can poison sooner, so a rise can be missed. The amounts are given up to 400 °C, and not for the further runs. All four functionals put every checked deposition from a halide, a carbonyl or RuO4 too far uphill, by about half of its enthalpy's mean size, so a lack of growth, or etching, may be false even where they agree.", "doubt": "The precursor's carbon has no sink in the model's main runs, so any that stays shuts the face, and limits the growth by assumption. A lack of deposition by the precursor alone, or a window's upper end, is therefore no sign that it's stable. In the other limit, if its carbon can also become graphite with no barrier, which may be too easy, the precursor alone first goes on depositing at 425 °C in rev-vdW-DF2. Only bare C atoms and chains become graphite, so any other fragments can jam the face, and delay that by over 100 K.", "rev-vdW-DF2": {"outcomes": {"50 to 150 °C": "no growth of Ir, with solid C favoured", "175 °C": "no growth of Ir", "200 to 275 °C": "no growth of Ir, with solid C favoured", "300 °C": "no growth of Ir", "325 °C": "no growth of Ir, with solid C favoured", "350 to 650 °C": "self-limited growth, with solid C favoured"}, "°C": [100, 150, 200, 250, 300, 350, 400], "Ir in a cycle": [0, 0, 0, 0, 0, 0.26, 0.91], "Ir from the precursor alone, with no sink for its carbon": [0, 0, 0, 0, 0, 0, 0], "Ir from the precursor alone, if its residues can form solids, and its carbon graphite, with no barrier": [0, 0, 0, 0, 0, 0, 0], "C left in broken ligands by its first dose": [15, 14, 15, 15, 17, 18, 17], "at_325_°C_where_the_cycles_give_no_growth": {"left_on_each_nm2": {"I*": 3.9, "CCHCHCHC*": 3.6, "C*": 0.28}, "most_limiting_step": "CCHCHCHC* → CHCHCHC* + C*, in the dose and purge of H2. Its barrier on the bare face is 1.66 eV. Made ten times faster both ways, it raises the growth a few cycles later from 0.086 to 0.26, the most of 28 tried that pile up no residue. Over the last 20 of 200 more cycles the mean growth is 0.26 with that haste, and 0.086 without."}}, "r²SCAN+rVV10": {"outcomes": {"50 °C": "no growth of Ir", "75 to 175 °C": "no growth of Ir, with solid C favoured", "200 to 300 °C": "no growth of Ir", "325 to 650 °C": "self-limited growth"}, "°C": [100, 150, 200, 250, 300, 350, 400], "Ir in a cycle": [0, 0, 0, 0, 0, 0.48, 1.4], "Ir from the precursor alone, with no sink for its carbon": [0, 0, 0, 0, 0, 0, 0], "Ir from the precursor alone, if its residues can form solids, and its carbon graphite, with no barrier": [0, 0, 0, 0, 0, 0, 0], "C left in broken ligands by its first dose": [15, 16, 16, 16, 18, 19, 19], "at_300_°C_where_the_cycles_give_no_growth": {"left_on_each_nm2": {"I*": 4.6, "CCHCHCHC*": 3.9}, "most_limiting_step": "None was confirmed. Making Ir(MeCp)(chd)* → Ir(chd)* + (MeCp)* ten times faster both ways raises the growth a few cycles later from 0.00015 to 0.00041, the most of 32 tried that pile up no residue, but that gain fades. Over the last 20 of 200 more cycles the mean growth is 6.9e-05 with that haste, and 4.8e-05 without. No other step was followed so long."}}, "optB88-vdW": {"outcomes": {"50 to 325 °C": "no growth of Ir, with solid C favoured", "350 to 625 °C": "self-limited growth, with solid C favoured", "650 °C": "self-limited growth"}, "°C": [100, 150, 200, 250, 300, 350, 400], "Ir in a cycle": [0, 0, 0, 0, 0, 0.17, 0.88], "Ir from the precursor alone, with no sink for its carbon": [0.018, 0, 0, 0, 0, 0, 0], "Ir from the precursor alone, if its residues can form solids, and its carbon graphite, with no barrier": [0.025, 0, 0, 0, 0, 0, 1.5], "C left in broken ligands by its first dose": [13, 16, 16, 17, 18, 19, 18], "at_325_°C_where_the_cycles_give_no_growth": {"left_on_each_nm2": {"I*": 3.9, "CCHCHCHC*": 3.8, "C*": 0.13}, "most_limiting_step": "CH3* + H* → CH4*, in the dose and purge of H2. Its barrier on the bare face is 0.77 eV. Made ten times faster both ways, it raises the growth a few cycles later from 0.053 to 0.19, the most of 30 tried that pile up no residue. Over the last 20 of 200 more cycles the mean growth is 0.19 with that haste, and 0.053 without."}}, "RPBE": {"outcomes": {"50 to 650 °C": "no growth of Ir"}, "°C": [100, 150, 200, 250, 300, 350, 400], "Ir in a cycle": [0, 0, 0, 0, 0, 0, 0], "Ir from the precursor alone, with no sink for its carbon": [0, 0, 0, 0, 0, 0, 0], "Ir from the precursor alone, if its residues can form solids, and its carbon graphite, with no barrier": [0, 0, 0, 0, 0, 0, 0], "C left in broken ligands by its first dose": [0, 0, 0, 0, 0, 0, 0], "at_400_°C_where_the_cycles_give_no_growth": {"left_on_each_nm2": {}, "most_limiting_step": "Ir(MeCp)(chd)* → Ir(cyclo[CH2CHCHCHCHCH])(MeCp)* + H*, in the dose and purge of Ir(MeCp)(chd). Its barrier on the bare face is 0.03 eV. Made ten times faster both ways, it raises the growth a few cycles later from 3e-05 to 5.4e-05, the most of 26 tried that pile up no residue. Over the last 20 of 200 more cycles the mean growth is 5.4e-05 with that haste, and 3e-05 without."}}, "rev-vdW-DF2, if every adsorbate crowds every other": {"50 to 175 °C": "no growth of Ir", "200 to 350 °C": "no growth of Ir, with solid C favoured", "375 to 550 °C": "self-limited growth, with solid C favoured", "575 to 650 °C": "self-limited growth"}, "rev-vdW-DF2, if a metal atom can join or leave the film with one halogen, as at a kink": {"50 to 150 °C": "no growth of Ir, with solid C favoured", "175 °C": "no growth of Ir", "200 to 275 °C": "no growth of Ir, with solid C favoured", "300 °C": "no growth of Ir", "325 °C": "no growth of Ir, with solid C favoured", "350 to 650 °C": "self-limited growth, with solid C favoured"}}, "one_simulated_cycle": {"about": "Cycle 10 of rev-vdW-DF2's simulation at 375 °C, on each nm². Only the largest amounts are given.", "doses": [{"dose": "Ir(MeCp)(chd)", "gases_given_off_less_taken_up": {"H2(g)": 1.4, "Ir(MeCp)(chd)(g)": -0.56, "C6H6(g)": 0.47}, "left_after_its_purge": {"I*": 3.6, "CCHCHCHC*": 2.8, "CCHCHC*": 0.73, "C*": 0.46}}, {"dose": "HI", "gases_given_off_less_taken_up": {"HI(g)": -300000, "H2(g)": 150000, "I2(g)": 150000, "I(g)": 19}, "left_after_its_purge": {"I*": 6.6, "CCHCHCHC*": 2.6, "CCHCHC*": 0.96, "C*": 0.45}}, {"dose": "H2", "gases_given_off_less_taken_up": {"H2(g)": -7.9, "CH4(g)": 3.8, "HI(g)": 3.0, "C2H4(g)": 0.09}, "left_after_its_purge": {"I*": 3.6, "CCHCHCHC*": 2.2, "C*": 1.5, "CCHCHC*": 0.22}}]}, "simulated_window_up_to_400_°C": {"rev-vdW-DF2": "none", "r²SCAN+rVV10": "325 to 400 °C", "optB88-vdW": "none", "RPBE": "none", "agreement": "The functionals disagree on whether there is one.", "rev-vdW-DF2, if every adsorbate crowds every other": "none", "rev-vdW-DF2, if a metal atom can join or leave the film with one halogen, as at a kink": "none", "what the precursor's own deposition leaves of each window if its carbon can also become graphite with no barrier": {"r²SCAN+rVV10": "325 to 400 °C"}, "self-limited growth, without the window's other conditions": {"rev-vdW-DF2": "350 to 400 °C", "r²SCAN+rVV10": "325 to 400 °C", "optB88-vdW": "350 to 400 °C", "RPBE": "none"}}}